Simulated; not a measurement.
{"formula": "C10H14MnO9", "space_group": "P-1", "property": "relaxed structure and formation energy", "method": {"name": "r²SCAN+rVV10", "program": "dft", "known_error": "On molecular and organic crystals with hydrogen in our tests, none with a Hubbard U, it put 14 formation energies 0.1 eV per atom below their measured enthalpies, and made volumes 5% too small, on average. Its competing phases and elements may have used one too. Put on one zero, their energies agreed within 0.13 meV per atom in nine of ten, but about one magnetic run in fifty ended in another state."}, "notes": ["The hull is built from a list of measured and predicted phases of these elements, in the same method. Most of those were relaxed by a learned potential and then loosely by DFT, which in a few left the potential's cell as it was.", "In our tests the cohesive energies of 22 transition metals missed by 0.4 eV per atom on average, and a compound carries its elements' errors in proportion.", "The formation energy leaves out zero-point energy, which matters with so much hydrogen.", "An organic compound can lie far above the hull and still keep, since its bonds change only over high barriers.", "The groups are judged by their atoms' distances, and leave out bonds to metals.", "A label such as Mn1 counts that element's sites, in the structure's order.", "The formation energy is relative to antiferromagnetic δ-Mn (lower in r²SCAN+rVV10 than its usual form), H₂ molecules, graphite and O₂ molecules.", "Our list of phases has no other structure of this formula, so none was compared.", "Its gap is called direct or indirect in the zone of the magnetic cell, which is twice as large as the crystal's primitive cell and folds its bands.", "Without a U, the gap in r²SCAN+rVV10 of a compound with moments on an open d shell can be several times too narrow.", "r²SCAN+rVV10 can choose the wrong magnetic order, or give one to a crystal that really has none."], "structure": {"cell": {"a": 4.747, "b": 5.528, "c": 22.382, "alpha": 86.47, "beta": 85.23, "gamma": 86.29}, "sites": [["Mn", "1a", 0, 0, 0], ["Mn", "1f", 0.5, 0, 0.5], ["H", "2i", 0.004, 0.5167, 0.3338], ["H", "2i", 0.0455, 0.3037, 0.5064], ["H", "2i", 0.1093, 0.8924, 0.8489], ["H", "2i", 0.0944, 0.9633, 0.4164], ["H", "2i", 0.1477, 0.2189, 0.7675], ["H", "2i", 0.148, 0.4803, 0.2318], ["H", "2i", 0.1557, 0.6041, 0.1183], ["H", "2i", 0.2323, 0.6225, 0.7099], ["H", "2i", 0.2233, 0.5295, 0.9574], ["H", "2i", 0.2886, 0.3937, 0.4574], ["H", "2i", 0.303, 0.7739, 0.172], ["H", "2i", 0.325, 0.7387, 0.4116], ["H", "2i", 0.432, 0.7335, 0.9611], ["H", "2i", 0.4651, 0.8036, 0.3136], ["C", "2i", 0.1088, 0.648, 0.6706], ["C", "2i", 0.278, 0.885, 0.8132], ["C", "2i", 0.3105, 0.6851, 0.6151], ["C", "2i", 0.2866, 0.1452, 0.2782], ["C", "2i", 0.3018, 0.0654, 0.7676], ["C", "2i", 0.3024, 0.3284, 0.2323], ["C", "2i", 0.3523, 0.6715, 0.1317], ["C", "2i", 0.479, 0.6892, 0.8131], ["C", "2i", 0.4738, 0.8466, 0.0828], ["C", "2i", 0.482, 0.9456, 0.2781], ["O", "2i", 0.0851, 0.1469, 0.3248], ["O", "2i", 0.2428, 0.8501, 0.5764], ["O", "2i", 0.2461, 0.3323, 0.4994], ["O", "2i", 0.253, 0.6726, 0.979], ["O", "2i", 0.2262, 0.8545, 0.4384], ["O", "2i", 0.2753, 0.1984, 0.9384], ["O", "2i", 0.3149, 0.0276, 0.0671], ["O", "2i", 0.4399, 0.5199, 0.8591], ["O", "2i", 0.4694, 0.4533, 0.3884]], "relaxed_in": "r²SCAN+rVV10", "before_relaxation": {"source": "a measured one from the Crystallography Open Database", "space_group": "P-1", "cell": {"a": 4.77, "b": 5.797, "c": 22.923, "alpha": 83.65, "beta": 84.16, "gamma": 84.92}, "sites": [["Mn", "1a", 0, 0, 0], ["Mn", "1f", 0.5, 0, 0.5], ["H", "2i", 0.011, 0.4849, 0.3314], ["H", "2i", 0.063, 0.288, 0.4999], ["H", "2i", 0.1358, 0.8955, 0.8436], ["H", "2i", 0.146, 0.947, 0.4179], ["H", "2i", 0.1742, 0.1949, 0.7678], ["H", "2i", 0.1866, 0.4561, 0.2334], ["H", "2i", 0.1885, 0.6081, 0.1221], ["H", "2i", 0.1982, 0.6281, 0.7038], ["H", "2i", 0.222, 0.582, 0.954], ["H", "2i", 0.276, 0.377, 0.4602], ["H", "2i", 0.3196, 0.7401, 0.1679], ["H", "2i", 0.341, 0.754, 0.417], ["H", "2i", 0.409, 0.737, 0.9664], ["H", "2i", 0.4748, 0.8306, 0.3087], ["C", "2i", 0.0917, 0.6516, 0.6695], ["C", "2i", 0.279, 0.8859, 0.8131], ["C", "2i", 0.2924, 0.6846, 0.6138], ["C", "2i", 0.2996, 0.1454, 0.2791], ["C", "2i", 0.3018, 0.064, 0.7674], ["C", "2i", 0.3152, 0.3258, 0.2333], ["C", "2i", 0.3616, 0.6637, 0.1321], ["C", "2i", 0.4724, 0.6947, 0.8123], ["C", "2i", 0.479, 0.8334, 0.0823], ["C", "2i", 0.4886, 0.9509, 0.2784], ["O", "2i", 0.1018, 0.1481, 0.3268], ["O", "2i", 0.2336, 0.848, 0.5753], ["O", "2i", 0.2348, 0.3176, 0.4954], ["O", "2i", 0.2483, 0.6842, 0.976], ["O", "2i", 0.2548, 0.8546, 0.4382], ["O", "2i", 0.2715, 0.206, 0.9383], ["O", "2i", 0.3122, 0.0059, 0.0663], ["O", "2i", 0.4315, 0.5262, 0.8591], ["O", "2i", 0.4972, 0.4613, 0.389]]}}, "values": {"formation_energy_eV_per_atom": -0.687, "energy_above_hull_meV_per_atom": 166, "cohesive_energy_eV_per_atom": 4.77, "band_gap_eV": 2.83, "gap_is_direct": false, "least_direct_gap_eV": 2.84, "density_g_per_cm3": 1.9, "volume_Å3_per_atom": 8.58, "magnetic_order": "antiferromagnetic", "kind_of_order_is_decided_in_this_method": true, "net_moment_μB_per_formula_unit": 0.0, "covalent_groups_of_non_metals_per_formula_unit": {"C10H8O6": 1, "H2O": 3}, "dimensions_of_bonding": 2, "is_polar": false, "nearest_neighbours_Å": {"H–O": 0.97, "H–C": 1.08, "C–O": 1.25, "Mn–O": 2.12}, "neighbours": {"Mn1 and Mn2": "6 O at 2.12 to 2.22 Å [MnO₆ octahedron, angles 83 to 97°]", "H1, H3, H5, H6, H7, H8, H11 and H14": "1 C at 1.08 to 1.10 Å", "H2, H4, H9, H12 and H13": "1 O at 0.97 to 0.98 Å, facing 1 O at 1.77 to 1.92 Å (O–H···O 143 to 157°)", "H10": "1 O at 0.99 Å, facing 1 O at 1.73 Å (O–H···O 161°)", "C1 and C7": "2 H at 1.09 to 1.10 Å (109° apart), 1 O at 1.42 Å and 1 C at 1.52 Å (O–C–C 108 to 109°)", "C2, C5, C6 and C10": "1 H at 1.08 Å and 2 C at 1.39 to 1.40 Å (C–C–C 119 to 122°)", "C3 and C9": "2 O at 1.25 to 1.26 Å (125 to 126° apart) and 1 C at 1.52 Å", "C4 and C8": "1 O at 1.36 Å and 2 C at 1.39 to 1.40 Å", "O1 and O8": "2 C at 1.36 to 1.42 Å (118 to 120° apart)", "O2, O6 and O7": "1 C at 1.26 Å and 1 Mn at 2.12 to 2.22 Å (C–O–Mn 121 to 132°)", "O3, O4 and O5": "2 H at 0.97 to 0.99 Å (106 to 110° apart) and 1 Mn at 2.13 to 2.19 Å", "O9": "1 C at 1.25 Å"}, "lowest_mixture_of_other_formulas": [{"formula": "H2O", "space_group": "R-3", "share_of_atoms": 0.588, "formation_energy_eV_per_atom": -1.067, "structure_is_from": "the Materials Project"}, {"formula": "C", "share_of_atoms": 0.284}, {"formula": "MnO(OH)", "space_group": "P2_1/c", "share_of_atoms": 0.078, "formation_energy_eV_per_atom": -1.754, "structure_is_from": "the Materials Project"}, {"formula": "MnCO3", "space_group": "R-3c", "share_of_atoms": 0.049, "formation_energy_eV_per_atom": -1.782, "structure_is_from": "the Materials Project"}], "energy_above_that_mixture_meV_per_atom": 166}, "measured": ["Measured at an unlisted temperature: a = 4.770 Å, b = 5.797 Å, c = 22.923 Å, α = 83.65°, β = 84.16° and γ = 84.92° (Gao et al., Acta Crystallographica E, 2004; COD 2204768). The relaxed volume is 6.7% smaller. In the measured cell, the relaxed fractional coordinates put every atom but H within 0.15 Å of its measured place, and every H within 0.31 Å. A measured place of H is often rough, above all where it was found with X-rays, which hardly see H and put it too near the atom that it is bonded to."], "notes_on_the_results": {"notes": ["DFT reaches this structure both by itself and after a learned potential has taken the relaxation's first steps. No distortion of lower symmetry was looked for, except any that an order of spins or orbitals brings, so the crystal may be unstable against one.", "Its volume ends 7% smaller than in the measured structure from which it began. The calculation leaves out thermal and zero-point expansion.", "The strongest bonds, judged by their lengths, form layers, and the shortest contact between those is H–O at 1.77 Å. Between atoms other than H it is O–O at 2.70 Å."]}, "run_times": {"relaxation_and_ground_state": ["The learned potential PET-OMat, first guess at the structure, which DFT may not use (68 atoms): 48 s on 4 vCPUs (AMD EPYC).", "r²SCAN+rVV10 single point, 20 runs (spin-polarised): from 13 s (68 atoms, 20 k-points, light settings) to 55 s (136 atoms, 12 k-points, light settings) on 16 vCPUs, summing to 8.1 min.", "r²SCAN+rVV10 relaxation, 8 runs (spin-polarised): from 17 s (68 atoms, 18 k-points, 2 steps) to 86 s (68 atoms, 20 k-points, 16 steps) on 16 vCPUs (AMD EPYC), summing to 6.9 min.", "r²SCAN+rVV10 single point with band energies, 2 runs (136 atoms, 40 k-points, spin-polarised): 3.2 min (bands at 62 k-points) and 3.9 min (bands at 44 k-points) on 16 vCPUs (AMD EPYC).", "Together these used 6.0 vCPU-hours."]}}